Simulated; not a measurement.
{"film": "amorphous In–Ga–Zn oxide (In:Ga:Zn = 5:1:6)", "defect": "two H in an oxygen vacancy", "method": "Plane-wave PAW DFT in VASP 6.6.1, with the potentials In_d, Ga_d_GW, Zn, O and H, at 450 eV, in a periodic amorphous cell of about 72 metal atoms, made self-consistent at the one k-point (¼, ¼, ¼). Each run begins with a rough one in PBEsol, which in a charged cell gives a BRMIX warning, as it starts from neutral atoms. Every run is a single point at a structure that r²SCAN relaxed in our DFT code, in a cell that a learned potential had quenched. A defect's structure is a minimum from a search about one site. It needn't be the lowest there, nor its charge the stable one. The cell has one defect for about 100 O, and a uniform background cancels any charge. Its O are matched to the perfect film's by the least movement, which also names any vacant site, and a distance from the defect is from the nearest of that site and its H. r²SCAN and LAK are meta-GGAs, and HSE06 is a screened hybrid. A quadrupole coupling, as NMR sees it, is C_Q = eQV_zz/h, where V_zz is the largest principal value in size of the electric field gradient at the nucleus, with the atoms at rest and no spin. η is that tensor's asymmetry, from 0 to 1, and near 1 the sign of C_Q means little. Q is 2.85783 for ²H, −25.58 for ¹⁷O, 772 for ¹¹⁵In, 107 for ⁷¹Ga and 122 for ⁶⁷Zn, in mb (Pyykkö, Mol. Phys. 116, 1328, 2018), the last good to 8%. The cores are frozen, so their polarisation is left out. The atoms described are any H, any hydroxyl's O, the nearest metal to any H on metal and, where electrons are trapped, the nearby metal or pair of metals whose spheres gain most s electrons in r²SCAN. Beside an H, those must also match the metals that hold the electrons in our DFT code. If that leaves no O or no metal, the most changed one is added, which is that within 4 Å whose 1s level the defect moves most, up or down. In, Ga and Zn count as bonded to O within 2.65, 2.35 and 2.5 Å, and to H within 2.45, 2.2 and 2.25, and H to O within 1.3.", "film's_making": "The film is modelled by 7 cubic, periodic and stoichiometric cells of 162 atoms, with no surface and no hydrogen of their own. A learned potential cooled each from a melt, at 10 K/ps from 1,900 to 700 K, at no pressure. 1 more of this film's cells was dropped for beginning to crystallise. r²SCAN relaxed the cells to zero pressure, though a cube keeps a shear stress of about 1 GPa, and aged them: it put a vacancy (neutral, and +2) or a proton at each O, or a hydride beside each metal atom, relaxed, undid that and relaxed again, and kept any form that was over 0.04 eV lower with no O–O or metal–metal bond. A wider search can still find lower ones. A sputtered or ALD film isn't made so, and its structure may differ.", "known_errors": "Against PySCF's r²SCAN with all electrons in 11 small molecules, the gradients at In, Ga and Zn were on average 10 to 12% too small with the usual potentials, and 2 to 4% with semicore ones, which free the next s and p shells. With either they were about 4% too small at O, and 3% too large at H. In four cells of amorphous InGaZnO₄, semicore potentials raised In's by 10%, Ga's by 9% and Zn's by 4%. No value here is corrected for that. In five defects' cells with the usual potentials, a cutoff of 600 eV or four k-points moved an element's in r²SCAN by under 1% on average. No larger cell was tried, and no second code has repeated a film.", "lab_check": "Against seven measured couplings of Zn, Ga and O in crystalline oxides and hydroxides, r²SCAN's median miss was 20%, which misses our bar of 15%, LAK's 20% and HSE06's 18%. r²SCAN's were 20 to 26% too small at three Ga, 43% at the one Zn, and up to 17% too large at three O. With semicore potentials, which we tried afterwards, its median miss was 18%. We found none at In or H, or in a film.", "series": "Quadrupole couplings: pairs of H in oxygen vacancies in amorphous In–Ga–Zn oxide (In:Ga:Zn = 5:1:6)", "cell": {"name": "cell 4, site 151", "atoms_with_no_defect": "In30 Ga6 Zn36 O90", "side_Å": 12.75, "film's_density_g/cm³": 6.14}, "charge": "0", "hydrogen_is": "two H on metals", "metals_about_the_vacant_site_in_the_perfect_film": "In2Ga", "atoms_within_4_Å_of_the_defect_or_described_below,_by_their_numbers_in_this_cell,_xyz_in_Å": "the vacant site: -0.14 0.25 -0.13; H 161: 0.00 0.00 0.00; H 162: 0.10 2.93 -0.12; Ga 30: 1.41 -0.17 -0.86; Zn 50: -0.75 2.77 1.40; In 29: -0.25 -0.70 1.73; In 9: -1.06 2.88 -1.61; O 108: -2.32 2.26 0.15; O 92: 2.05 1.51 -1.15; O 109: 0.82 4.05 2.14; O 118: 0.22 4.66 -2.16; O 84: 0.90 -1.22 -2.26; O 103: -0.35 1.25 2.59; O 127: 2.77 -0.91 0.10; O 131: -0.10 -2.90 0.55; Zn 36: 1.73 5.34 1.03; Zn 57: -0.09 -2.82 -1.48; In 2: 3.17 2.25 0.40; Zn 39: 2.25 4.64 -1.74; O 113: 3.02 4.30 -0.05; O 88: -2.49 1.09 -2.21; O 83: -2.15 -1.41 1.99; O 76: 0.01 1.81 -3.18; O 122: 1.36 -1.15 2.88; Zn 68: -0.71 6.08 -1.16; O 155: -1.96 4.14 2.40; Zn 63: -2.46 -0.87 -2.51; Zn 48: -2.15 -2.79 0.50; O 143: -2.02 -2.52 -1.51; O 77: -2.13 5.74 0.14; Zn 52: 2.06 2.02 -3.04; In 15: -3.37 4.01 0.79; Ga 31: -3.77 1.21 -0.80; Zn 54: 0.54 -0.07 -3.88; O 144: -2.76 4.12 -2.37; Zn 41: 2.91 -1.61 1.91; O 105: -3.91 -0.56 -0.14; In 11: 1.23 2.46 3.61; O 102: 3.00 2.12 2.44; O 138: 0.81 -5.92 -0.19; Zn 38: -0.40 5.13 3.18", "about_this_form": ["The film doesn't go back once this defect is undone, so its changes include a lasting rearrangement."], "nuclei": [{"nucleus": "²H of atom 161", "is": "an H on metal", "neighbours_(and_how_many_O_each_metal_has)": "Ga at 1.66 Å (3 O), In at 1.88 Å (4 O); nearest O at 2.72 and 2.79 Å", "C_Q_MHz": {"r²SCAN": 0.069, "LAK": 0.071, "HSE06": 0.071}, "η": {"r²SCAN": 0.34, "LAK": 0.34, "HSE06": 0.34}}, {"nucleus": "²H of atom 162", "is": "an H on metal", "neighbours_(and_how_many_O_each_metal_has)": "Zn at 1.75 Å (4 O), In at 1.89 Å (5 O); nearest O at 2.52 and 2.62 Å", "C_Q_MHz": {"r²SCAN": 0.041, "LAK": 0.042, "HSE06": 0.042}, "η": {"r²SCAN": 0.78, "LAK": 0.77, "HSE06": 0.76}}, {"nucleus": "¹⁷O of atom 108", "is": "the most changed O within 4 Å", "neighbours_(and_how_many_O_each_metal_has)": "Ga at 2.03 Å (5 O), Zn at 2.07 Å (4 O), In at 2.13 Å (6 O), In at 2.25 Å (5 O)", "from_the_defect_Å": 2.52, "in_the_perfect_film": "Zn at 1.90 Å (4 O), In at 2.04 Å (6 O), Zn at 2.12 Å (4 O), In at 2.24 Å (6 O)", "moved_from_there_Å": 1.22, "in_the_perfect_film_in_r²SCAN": {"C_Q_MHz": 3.94, "η": 0.79}, "C_Q_MHz": {"r²SCAN": -2.19, "LAK": -2.05, "HSE06": -2.26}, "η": {"r²SCAN": 0.32, "LAK": 0.4, "HSE06": 0.29}}, {"nucleus": "⁷¹Ga of atom 30", "is": "the nearest metal to an H on metal", "neighbours": "O at 1.82, 1.82 and 1.82 Å; H at 1.66 Å; nearest metal Zn at 3.10 Å", "from_the_defect_Å": 1.66, "in_the_perfect_film": "O at 1.80, 1.82, 1.84 and 1.92 Å; nearest metal In at 2.96 Å", "moved_from_there_Å": 0.1, "in_the_perfect_film_in_r²SCAN": {"C_Q_MHz": 22.2, "η": 0.3}, "C_Q_MHz": {"r²SCAN": 13.9, "LAK": 13.8, "HSE06": 14.8}, "η": {"r²SCAN": 0.92, "LAK": 0.94, "HSE06": 0.93}}, {"nucleus": "⁶⁷Zn of atom 50", "is": "the nearest metal to an H on metal", "neighbours": "O at 1.98, 2.07, 2.08 and 2.15 Å; H at 1.75 Å; nearest metal In at 2.97 Å", "from_the_defect_Å": 1.75, "in_the_perfect_film": "O at 1.90, 1.92, 2.00 and 2.01 Å; nearest metal Zn at 2.80 Å", "moved_from_there_Å": 0.38, "in_the_perfect_film_in_r²SCAN": {"C_Q_MHz": -21.0, "η": 1.0}, "C_Q_MHz": {"r²SCAN": -5.2, "LAK": -5.5, "HSE06": -5.6}, "η": {"r²SCAN": 0.8, "LAK": 0.77, "HSE06": 0.72}}], "other_atoms_within_4_Å": {"columns": "the atom (and its neighbours), its distance from the defect in Å, C_Q in MHz in the perfect film in r²SCAN, the same here in r²SCAN, LAK and HSE06, and η here in r²SCAN", "rows": ["In 29 (4 O and 1 H, was 4 O) 1.88 195 -226 -224 -242 0.54", "In 9 (5 O and 1 H, was 6 O) 1.89 -367 142 141 150 0.41", "O 92 (InGaZn, was In2GaZn) 2.62 -2.65 6.08 5.72 6.30 0.39", "O 109 (InZn3) 2.62 -2.81 -3.23 -3.09 -3.37 0.62", "O 118 (In2Zn2) 2.68 -2.30 -2.41 -2.31 -2.57 0.57", "O 84 (GaZn3) 2.72 4.07 4.08 3.83 4.22 0.54", "O 103 (In2Zn2) 2.90 -2.00 2.21 1.99 2.34 0.68", "O 127 (InGaZn) 2.92 4.19 4.71 4.37 4.93 0.32", "O 131 (In2Zn2, was InZn2) 2.96 -4.01 -2.68 -2.49 -2.91 0.65", "Zn 36 (4 O) 3.14 -26.0 18.5 19.0 18.9 0.75", "Zn 57 (4 O) 3.19 -21.8 -17.5 -17.8 -18.4 0.56", "In 2 (4 O) 3.19 174 -178 -176 -189 0.89", "Zn 39 (4 O) 3.19 18.9 -22.9 -23.3 -23.9 0.10", "O 113 (InZn3) 3.23 -2.66 -1.80 -1.68 -1.94 0.24", "O 88 (In2GaZn) 3.24 -2.66 3.67 3.39 3.84 0.45", "O 83 (InZn3) 3.25 3.39 3.54 3.20 3.76 0.55", "O 76 (In2Zn2) 3.26 3.31 4.83 4.48 5.07 0.36", "O 122 (InZn2) 3.39 4.52 4.48 4.19 4.67 0.37", "Zn 68 (4 O) 3.42 -29.3 23.5 23.9 23.9 0.41", "O 155 (InZn3) 3.46 -2.38 1.88 1.78 1.94 0.89", "Zn 63 (4 O) 3.50 -20.1 -19.8 -20.1 -20.7 0.08", "Zn 48 (4 O) 3.56 15.7 17.5 18.0 17.8 0.08", "O 143 (InZn3) 3.56 -1.83 1.72 1.67 1.77 0.82", "O 77 (In2Zn2) 3.59 -2.60 -1.72 -1.63 -1.77 0.88", "Zn 52 (4 O, was 5 O) 3.64 -18.2 18.5 19.0 19.1 0.40", "In 15 (6 O) 3.75 -167 253 250 264 0.35", "Ga 31 (5 O, was 4 O) 3.81 -12.4 -6.7 -6.7 -7.1 0.97", "Zn 54 (5 O) 3.82 21.5 11.5 11.7 -11.4 0.96", "O 144 (In2Ga, was InGaZn) 3.82 4.59 5.49 5.18 5.74 0.01", "Zn 41 (4 O) 3.84 -13.7 13.9 14.3 14.4 0.90", "O 105 (InGaZn) 3.85 -4.79 -4.69 -4.54 -4.89 0.77", "In 11 (6 O) 3.93 176 -173 -171 -182 0.68", "O 102 (In3Zn) 3.96 -3.12 -3.04 -2.81 -3.23 0.83", "O 138 (InZn3, was In2Zn2) 3.96 -3.83 1.60 1.49 1.71 0.84", "Zn 38 (4 O) 4.00 22.5 21.1 21.5 21.4 0.84"]}, "run_times": ["r²SCAN ground state, with core levels and field gradients, in VASP, 2 runs (162 to 163 atoms): 558 to 666 s each on 16 vCPUs (AMD EPYC, Intel Xeon).", "LAK ground state, with core levels and field gradients, in VASP (163 atoms): 583 s on 16 vCPUs (AMD EPYC).", "HSE06 ground state, with core levels and field gradients, in VASP (163 atoms): 2,782 s on 16 vCPUs (Intel Xeon)."]}